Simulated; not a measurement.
{"formula": "AgAu4Zn10", "space_group": "R-3m", "property": "orbital make-up of the electronic states", "method": {"name": "r²SCAN, with Löwdin's projections of the states", "program": "our DFT code", "known_error": "In our tests on 61 crystals, our DFT code and VASP agreed within 0.05 eV on a centre and 1 point on a share nine times in ten, but another choice of orbitals often changes a share by 10 to 60% of itself, and typically moves a centre by 0.1 eV, or by 0.3 for an early metal's d and 0.7 for a metal's p."}, "notes": ["Our DFT code projects the states on free atoms' orbitals, made orthogonal by Löwdin's method, and our own script averages over energy, so counts and shares are approximate.", "A shell's centre is the mean energy of the middle 80% of its filled states, over all its element's atoms, and its marks are the means around their 10% and 90% points. Its count includes its share of the bonds, so a formally empty shell has one too.", "In our tests against measurement (in arXiv:1505.05245 and arXiv:2007.11150), r²SCAN put the d states of Zn and Cd 1.6 to 3.2 eV too high.", "Energies are from the Fermi level, and states are counted down to −12 eV, or −17 for Zn 3d. A shell may have gaps between its marks, so its centre is a mean and needn't be a level. Weight in a distant band can pull a mark far out, and the centre too.", "Densities of states are of both spins, and are converged to about 5%, except beside narrow peaks and in dips. Those at the Fermi level are averaged over about 0.1 eV, so beside a steep edge they take in its tail.", "These states are calculated without spin–orbit coupling, which would split Au 5d."], "caution": "Some of these results are doubtful; see the notes after them.", "structure": {"cell": {"a": 4.425, "c": 47.763}, "sites": [["Ag", "3a", 0, 0, 0], ["Au", "6c", 0, 0, 0.2003], ["Au", "6c", 0, 0, 0.3994], ["Zn", "6c", 0, 0, 0.056], ["Zn", "6c", 0, 0, 0.1452], ["Zn", "6c", 0, 0, 0.2554], ["Zn", "6c", 0, 0, 0.3445], ["Zn", "6c", 0, 0, 0.4545]], "relaxed_in": "r²SCAN", "starting_structure": "a calculated one from the Alexandria database"}, "values": {"filled_shells": {"Ag 4d": {"electrons_per_atom": 9.9, "centre_eV": -5.49, "lower_mark_eV": -7.1, "upper_mark_eV": -4.7}, "Au 5d": {"electrons_per_atom": 9.8, "centre_eV": -5.2, "lower_mark_eV": -7.2, "upper_mark_eV": -4.3}, "Zn 3d": {"electrons_per_atom": 10.0, "centre_eV": -7.51, "lower_mark_eV": -7.9, "upper_mark_eV": -6.6}}, "states_at_the_fermi_level_per_eV_per_atom": 0.3, "mean_states_per_eV_per_atom_in_ranges_from_the_fermi_level": {"−1.5 to 0 eV": 0.28, "−0.3 to 0 eV": 0.3, "0 to 0.3 eV": 0.31, "0 to 1.5 eV": 0.31}, "shares_at_the_fermi_level_percent": {"Au 5d": 4, "Zn 3d": 1, "Ag 4d": 1, "the rest": 94}, "states_at_the_fermi_level_per_eV_per_atom_of_its_element": {"Ag 4d": 0.031, "Au 5d": 0.048, "Zn 3d": 0.005}}, "ground_state": {"method": "r²SCAN", "program": "our DFT code", "energy_above_hull_meV_per_atom": 77, "magnetic_order": "none"}, "notes_on_the_results": {"notes": ["Within 1.5 eV of the Fermi level the density of states, per eV and atom and averaged over about 0.1 eV, is highest (0.33) at +1.05 eV. Within 1.5 eV of the Fermi level it is lowest (0.26) at −1.45 eV.", "The rest of the states lies in shells that aren't named, such as most elements' outer s, or in no orbital, as between the atoms. At the Fermi level it is so large that the named shells are a poor description. Most metals' empty p shells aren't projected on, so their neighbours' counts and shares take in part of that weight."]}, "run_times": {"this_property": ["Our DFT code, r²SCAN single point with density of states (15 atoms, 9×9×9 k-mesh, 17×17×17 k-mesh for the density of states): 2.0 min on 16 vCPUs (Intel Xeon)."]}}